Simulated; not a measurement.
{"formula": "Mg6Bi2AsN", "space_group": "Fm-3m", "property": "band gap under pressure", "method": {"name": "r²SCAN, from cells of slightly less and more volume with the shape and atoms relaxed, at 0 K", "program": "dft", "known_error": "In our tests of r²SCAN on nine mostly stiff crystals without moments, the gap's dE/d ln V was on average 1.0 eV from the measured one and its dE/dP 7 meV per GPa, though a soft crystal's error per GPa can be many times that."}, "notes": ["The remaining notes are on the crystal's structure and ground state.", "The ground state's two gaps alone don't show whether spin–orbit coupling has inverted the bands.", "Without spin–orbit coupling, the gap in r²SCAN of a compound of Pb, Bi or Po can be far wider than the real one, as it is in PbTe and Bi₂Te₃.", "With spin–orbit coupling a gap in r²SCAN is usually too narrow, unless the bands are inverted, so it needn't be nearer the real one than the gap without."], "caution": "Some of these results are doubtful; see the notes after them.", "structure": {"cell": {"a": 9.37}, "sites": [["Mg", "24e", 0.273, 0, 0], ["Bi", "8c", 0.25, 0.25, 0.25], ["As", "4a", 0, 0, 0], ["N", "4b", 0.5, 0.5, 0.5]], "relaxed_in": "r²SCAN", "starting_structure": "a calculated one from the Alexandria database"}, "values": {"gap_slope_with_pressure_meV_per_GPa": 91.8, "gap_slope_with_log_volume_eV": -5.72, "least_direct_gap_slope_with_log_volume_eV": -5.72, "hydrostatic_bulk_modulus_GPa": 62.3}, "ground_state": {"method": "r²SCAN", "program": "dft", "energy_above_hull_meV_per_atom": 65, "band_gap_eV": 0.7, "band_gap_with_spin_orbit_eV": 0.34, "magnetic_order": "none"}, "notes_on_the_results": {"notes": ["With 2% less and more volume (steps of 0.02 in ln V), and the shape and atoms relaxed, the pressure changes by +1.30 and −1.19 GPa, which is a bulk modulus of 62.3 GPa.", "The r²SCAN gap changes by +116 meV when squeezed and by −113 meV when stretched, so dE/d ln V is −5.72 eV and dE/dP is 91.8 meV per GPa.", "The gap stays direct, so the least direct gap has nearly the same slope.", "Spin–orbit coupling more than halves the gap in r²SCAN, so these values, which leave it out, may be far off."]}, "run_times": {"this_property": ["r²SCAN relaxation in a fixed cell, 3 runs (10 atoms, 6×6×6 k-mesh): from 13 s (2 steps) to 18 s (3 steps) on 4 vCPUs (Intel Xeon), summing to 47 s.", "r²SCAN single point with band energies, 3 runs (10 atoms, 5×5×5 k-mesh, bands at 22 k-points): 10 s each on 4 vCPUs (Intel Xeon), summing to 30 s.", "Together these used 5.1 vCPU-minutes."]}}